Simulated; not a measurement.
{"formula": "KAg2PS4", "space_group": "I-42m", "property": "the band gap in LAK, TASK, mTASK or HLE17, semilocal stand-ins for a hybrid", "method": {"name": "a meta-GGA made for gaps, starting from the crystal as relaxed in r²SCAN", "program": "VASP 6.6.1", "settings": {"functional": "HLE17"}, "run_in": "HLE17", "in_general": "Each meta-GGA is self-consistent on the ground state's structure and magnetic order, without spin–orbit coupling. In our tests against measured gaps, mean errors for s–p semiconductors and wide-gap insulators were: TASK +0.1 and −0.5 eV, mTASK +0.4 and +0.5, LAK −0.2 and −2.4, HLE17 −0.3 and −1.7, and r²SCAN −0.6 and −2.5. All were low for oxides with empty d shells, and TASK averaged −0.7 in oxides and fluorides. VASP gives the levels, and our own scripts find the band edges. Any check in GPAW calls Libxc through a wrapper of our own for LAK and HLE17, and makes some of its PAW files afresh.", "caveats": ["HLE17's authors scaled its exchange and correlation empirically, partly to match semiconductors' measured band gaps, and this crystal may have been among those used."]}, "values": {"band_gap_in_HLE17_in_eV": 2.07, "excess_of_the_least_direct_gap_over_the_band_gap_in_HLE17_in_eV": 0.44}, "structure": {"cell": {"a": 6.632, "c": 8.247}, "sites": [["K", "2a", 0, 0, 0], ["Ag", "4d", 0, 0.5, 0.25], ["P", "2b", 0, 0, 0.5], ["S", "8i", 0.1813, 0.1813, 0.3601]], "relaxed_in": "r²SCAN", "starting_structure": "a measured one from the Crystallography Open Database"}, "notes_on_the_results": {"notes": ["Band gap in HLE17, by VASP, on the structure that r²SCAN gave: 2.07 eV, indirect, from the zone-boundary point k = (0, 0, 1) to Γ. The least direct gap is 2.51 eV, at the zone-boundary point k = (0, 0, 1). Here k is in the reciprocal axes of the conventional cell.", "Band gap in r²SCAN itself, by our DFT code in the ground state: 1.61 eV, indirect, from the zone-boundary point k = (0, 0, 1) to Γ."]}, "run_times": {"this_calculation": ["VASP, HLE17 ground state and band-edge search (8 atoms, 75 k-points): 3.0 min on 16 vCPUs (AMD EPYC)."]}}